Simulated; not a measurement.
{"formula": "CoO(SO4)", "space_group": "C2/c", "property": "refractive index and optical absorption", "method": {"name": "r²SCAN+U by independent particles, moved to HSE06's gap, without excitons, local fields, phonons or spin–orbit coupling", "program": "dft", "known_error": "Our tests don't cover a spectrum that fails its checks."}, "notes": ["HSE06 can hold up moments and open a false gap in a compound that is really a metal, as many with one d electron or a mixed valence are.", "The remaining notes are on the crystal's structure and ground state.", "In our tests on oxides, the gap in r²SCAN with a U missed measured ones by 0.5 eV on average, and was about as often too wide as too narrow.", "r²SCAN+U can choose the wrong magnetic order, or give one to a crystal that really has none."], "caution": "Some of these results are doubtful; see the notes after them.", "values": {"refractive_index_at_589_nm": null, "onset_of_direct_absorption_at_1_per_μm_eV": null}, "structure": {"cell": {"a": 6.743, "b": 7.872, "c": 6.551, "beta": 113.26}, "sites": [["Co", "4a", 0, 0, 0], ["S", "4e", 0, 0.3285, 0.25], ["O", "4e", 0, 0.921, 0.25], ["O", "8f", 0.1042, 0.2172, 0.1339], ["O", "8f", 0.1704, 0.432, 0.4088]], "relaxed_in": "r²SCAN+U (U = 2.3 eV on Co)", "starting_structure": "a calculated one from the Alexandria database"}, "ground_state": {"method": "r²SCAN+U", "program": "dft", "energy_above_hull_meV_per_atom": 207, "magnetic_order": "antiferromagnetic"}, "notes_on_the_results": {"notes": ["Those differ slightly, which adds to the error of any difference between the runs, and can by itself fail a check.", "The unshifted direct gap is under 0.15 eV. The dipoles grow as one over that gap, and a shift doesn't shrink them, so the absorption near the edge can be far too high. So none of the figures in these notes is given as a value.", "Optical spectrum by independent particles, in the DFT code with r²SCAN+U, without excitons, local fields, phonons or spin–orbit coupling. Every transition is moved up by 0.73 eV, which makes the least direct gap 0.83 eV, as in HSE06. That is also its band gap.", "The transition across r²SCAN+U's least direct gap is forbidden or nearly so: its Kane energy 2|p|²/m is under 0.01 eV. No transition at that point up to 3.0 eV higher has a mean Kane energy of 1 eV.", "Averaged over polarisations, absorption reaches 1 per μm (10⁴ cm⁻¹) at 0.90 eV, which is 0.07 eV above the band gap of 0.83 eV, and 10 per μm at 1.18 eV. At 589 nm (2.10 eV) it is 25 per μm.", "Some polarisation reaches 1 per μm at 0.88 eV, and at 1.18 eV all of them do, a spread of 0.30 eV. The first polarisation lies nearly perpendicular to the ab plane and the last at 12° from a, 84° apart.", "Up to 8 eV, the mean ε₂, smoothed by 0.1 eV, has peaks of 16 at 1.4 eV, 6.9 at 2.7 eV and 4.5 at 4.9 eV.", "With the ions held, the mean permittivity is 9.78 in the static limit, for a long-wave index of 3.13 and a birefringence of 2.118. At 589 nm the mean refractive index is 2.11 (2.05 perpendicular to the ab plane, 2.25 along b and 2.20 along a), with a birefringence of 0.203. That photon's energy lies above the direct gap, so the index there is the real part of a complex one, and can change fast with the wavelength. The mean index rises by 0.4107 from 656 to 486 nm, for an Abbe number of 2.7, which doesn't count, since the crystal absorbs at or near those wavelengths.", "Sunlight (AM1.5G) offers 52.8 mA/cm² above the band gap of 0.83 eV, of which a film 500 nm thick on a mirror, with no reflection at its front, absorbs 51.4. With only the radiative loss of a perfect absorber with that gap, the film's efficiency would be 25.9%.", "The shift exceeds the gap that it corrects, so the strength of the absorption near the edge is uncertain. In a magnet one shift for all transitions is crude, and those within an ion's own shell, which colour many such crystals, are missing.", "The remaining notes are on the crystal's structure and ground state.", "Against the structure on which the magnetic orders were first compared, the lowest one's relaxation strains the crystal by up to 1.1%."]}, "run_times": {"this_property": ["HSE06 single point with band energies, 3 runs (28 atoms, 24 k-points, spin-polarised): from 59 s to 89 s (both of those: bands at 6 k-points) on 16 vCPUs (AMD EPYC), summing to 3.5 min.", "PBEsol+U single point, 5 runs (28 atoms, 8 k-points, spin-polarised): 13 to 20 s each on 4 vCPUs (AMD EPYC), summing to 86 s.", "PBEsol+U search for the lowest filling of the orbitals (28 atoms, 8 k-points, spin-polarised, light settings): 2.3 min on 4 vCPUs (AMD EPYC).", "PBEsol+U single point (28 atoms, 8 k-points, spin-polarised): 13 s on 4 vCPUs (AMD EPYC).", "r²SCAN+U single point with independent-particle optics (28 atoms, 300 k-points, 150-point k-mesh for the optics, 200 bands, k·p interpolation between the k-points, spin-polarised): 2.0 min on 16 vCPUs (AMD EPYC).", "r²SCAN+U single point with independent-particle optics (28 atoms, 300 k-points, 1 k-point for the optics, 52 empty bands, spin-polarised): 93 s on 16 vCPUs (AMD EPYC).", "Together these used 2.2 vCPU-hours."]}}